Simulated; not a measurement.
{"formula": "Y2O3", "space_group": "Ia-3", "property": "a dopant's or impurity's charge states, levels and formation energy", "of": {"defect": "interstitial Mg"}, "series": ["Guests between the atoms in Y2O3 (Ia-3)", "Mg between the atoms in different crystals"], "results": {"r²SCAN": {"method": {"name": "r²SCAN supercell at one k-point, searched from several starting structures in PBEsol, corrected for its size, and set against HSE06's band edges, with the energies of the states that are stable or nearly so from a larger supercell of 160 atoms", "program": "VASP 6.6.1 for the supercells and the alignment of the band edges, and our DFT code for the host's permittivities, gap in HSE06 and competing phases, with our own scripts for the search, the relaxations and the size correction", "known_error": "As it's run here, against 10 measured levels of interstitials (all in Si or Ge), this method was 0.08 eV off on average, or 7% of the gap (18% at worst), where guessing mid-gap is 27% off. Any that it didn't find in the gap (2) count as at its edge. That passed our mark. The tests of the method as it's run here weren't blind: the calculation, and our rules for which values count, were refined after results on those cases had been seen, though nothing was fitted to them. Formation energies were checked only for 8 interstitial 3d metals in Si, and were 0.43 eV (16%) from measured ones on average, and mostly too low.", "formation_energies": "They are VASP's, all raised by 0.03 eV, which is our DFT code's difference from it on single points at a charge of +2, each with its own elements. That is because VASP's PAW files here are lighter."}, "values": {"host_band_gap_in_HSE06_eV": 5.65, "stable_charges": null, "transition_levels": [{"charges": "+2/+1", "above_valence_band_eV": null, "below_conduction_band_eV": null}, {"charges": "+1/0", "above_valence_band_eV": null, "below_conduction_band_eV": null}], "formation_energy_with_fermi_level_at_valence_band_top_eV": {"+2": -5.77, "+1": null, "0": 3.85}, "formation_energy_with_fermi_level_in_mid_gap_eV": -0.12, "growth_for_these_energies": {"favours_the_defect": "most", "chemical_potentials_from_elements_at_0_K_eV": {"Mg": 0.0}, "in_equilibrium_with": ["elemental Mg"]}, "unpaired_electrons": {"+2": 0, "+1": 1, "0": 2}}, "bader_charges": {"method": "Bader's partition of r²SCAN's density in our DFT code, on VASP's structures and spins, in units of e. They are usually much smaller than formal charges.", "by_the_cell's_charge": {"+2": {"guest": 1.7, "nearest_neighbours": [{"element": "O", "count": 4, "mean_charge": -1.54, "in_the_perfect_crystal": -1.47}]}, "0": {"guest": 1.7, "nearest_neighbours": [{"element": "O", "count": 4, "mean_charge": -1.55, "in_the_perfect_crystal": -1.47}]}}}, "second_code": {"method": "Our DFT code repeated the stable states in r²SCAN as single points on VASP's structures and spins, with its own PAW files and its own energies of the elements. It then searched each for a lower electronic state, with the spin free and the atoms held. The structures, the band edges, any change in a larger supercell and any hydrogen-like estimate are taken from the first calculation, so those aren't checked. For a localised carrier only the closed shell at its structure was repeated, since its energy is taken from that.", "formation_energy_from_the_elements_in_mid_gap": {"VASP_eV": -0.14, "dft_eV": -0.12, "difference_as_percent": 18.3}, "search_by_charge": {"+2": "It found no state more than 0.05 eV lower.", "0": "It found no state more than 0.05 eV lower."}}}, "HSE06": {"method": {"name": "HSE06 supercell at one k-point, with the atoms relaxed from where r²SCAN left them after a search in PBEsol, and corrected for its size, with r²SCAN's changes of energy in a larger supercell of 160 atoms", "program": "Our DFT code, after the semilocal runs in VASP 6.6.1, with our own scripts for the search, the relaxations and the size correction", "known_error": "As it's run here, against 9 measured levels of interstitials (all in Si or Ge), this method was 0.13 eV off on average, or 12% of the gap (28% at worst), where guessing mid-gap is 26% off. Any that it didn't find in the gap (2) count as at its edge. That missed our pass mark, since it lacked over a fifth of the levels. It gave no value for 1 more. The tests of the method as it's run here weren't blind: the calculation, and our rules for which values count, were refined after results on those cases had been seen, though nothing was fitted to them."}, "values": {"host_band_gap_eV": 5.65, "stable_charges": [2, 1, 0], "further_charges_may_be_stable": true, "transition_levels": [{"charges": "+2/+1", "above_valence_band_eV": 4.75, "below_conduction_band_eV": 0.91}, {"charges": "+1/0", "above_valence_band_eV": 4.99, "below_conduction_band_eV": 0.67}], "capture_of_a_carrier": {"charge_before": 1, "captures": "hole", "zero_phonon_line_eV": 4.75, "relaxation_energy_eV": 1.25, "mean_phonon_energy_meV": 50, "huang_rhys_factor": 24.8, "classical_barrier_to_nonradiative_capture_eV": 2.45, "emission_peak_if_radiative_eV": 3.5, "emission_width_at_300_K_eV": 0.68}}}, "DD-RSH-CAM": {"method": {"name": "DD-RSH-CAM supercell at one k-point, with the atoms relaxed from where r²SCAN left them after a search in PBEsol, and corrected for its size, with r²SCAN's changes of energy in a larger supercell of 160 atoms", "program": "Our DFT code, after the semilocal runs in VASP 6.6.1, with our own scripts for the search, the relaxations and the size correction", "known_error": "As it's run here, against 9 measured levels of interstitials (all in Si or Ge), this method was 0.23 eV off on average, or 20% of the gap (54% at worst), and mostly too high, where guessing mid-gap is 26% off. Any that it didn't find in the gap (2) count as at its edge. That missed our pass mark, since it lacked over a fifth of the levels. It gave no value for 1 more. The tests of the method as it's run here weren't blind: the calculation, and our rules for which values count, were refined after results on those cases had been seen, though nothing was fitted to them."}, "values": {"host_band_gap_eV": 7.08, "stable_charges": [2, 1, 0], "further_charges_may_be_stable": true, "transition_levels": [{"charges": "+2/+1", "above_valence_band_eV": 5.77, "below_conduction_band_eV": 1.31}, {"charges": "+1/0", "above_valence_band_eV": 6.05, "below_conduction_band_eV": 1.03}], "capture_of_a_carrier": {"charge_before": 1, "captures": "hole", "zero_phonon_line_eV": 5.77, "relaxation_energy_eV": 1.22, "mean_phonon_energy_meV": 53, "huang_rhys_factor": 23.1, "classical_barrier_to_nonradiative_capture_eV": 4.25, "emission_peak_if_radiative_eV": 4.55, "emission_width_at_300_K_eV": 0.68}}}}, "agreement": "The functionals HSE06 and DD-RSH-CAM agree that this defect can turn positive (a donor level), and that it is stable at a charge of +2, +1 and 0. A level counts here however deep it is, and needn't dope the crystal. Further charges may be stable in each. The defect has no settled list of charges in r²SCAN. Of the levels that can be compared, (+2/+1) differs most: HSE06 and DD-RSH-CAM put it 84% and 81% of the way up their gaps, and differ by 3% of the gap. Levels that aren't settled in r²SCAN are left out of this comparison, and may differ more. These results aren't independent: the hybrids start from r²SCAN's structures and spins, or from each other's, and try no other charge, and r²SCAN takes HSE06's band edges.", "formation_energy_from_the_elements_in_mid_gap": {"about": "The guest comes from its element at 0 K, and any atom that it replaces returns to its own, so no compound limits their chemical potentials. The Fermi level is in the middle of HSE06's gap, and each method has its own lowest charge there. The elements have r²SCAN's structures and magnetic orders in each method, but for weak moments and moves worth under 0.05 eV, and any change that r²SCAN found in a larger supercell is added in each. Unless it's noted otherwise, the r²SCAN and rev-vdW-DF2 values are VASP's, shifted by our DFT code's difference from it on single points in r²SCAN. The HSE06 value comes from the same code and supercells as its levels, with no dispersion forces. The rev-vdW-DF2 value comes from single points in VASP on r²SCAN's structures and spins, at each charge within 0.5 eV of the lowest in r²SCAN. HSE06's and rev-vdW-DF2's formation energies haven't been checked against measurements.", "r²SCAN": {"program": "VASP, shifted towards our DFT code", "charge": 2, "energy_eV": -0.12}, "HSE06": {"program": "our DFT code", "charge": 2, "energy_eV": -0.09, "by_charge_with_fermi_level_at_valence_band_top_eV": {"+2": -5.75, "+1": -1.0, "0": 3.99}}, "rev-vdW-DF2": {"program": "VASP, shifted towards our DFT code", "charge": 2, "energy_eV": 0.11}, "agreement": {"on_the_sign": "they disagree", "spread_eV": 0.23, "spread_as_percent_of_the_mean_size": 216}}, "explaining_quantities": {"about": "These are for the first supercell, and the charges that came out stable, except those whose energy is only an estimate. Each functional relaxes from the last one's structure, and stops once it's predicted to gain under 8 meV more (16 in r²SCAN, after its first step), so distances may be a few hundredths of an Å off its own minimum, or still the last one's. One k-point can split bonds that should be equal, by as much as 6% for a soft centre in a narrow gap, and so a splitting of that size doesn't show a real distortion. A guest's move off its site may be false too. Orbitals are Kohn–Sham ones at the supercell's one k-point, which misses the band edges, and count from that functional's own valence-band top with no correction for the cell's charge, so they aren't transition levels. The nearest atoms needn't all be bonded.", "host_band_edges_on_r²SCAN's_structure_with_the_mean_potentials_aligned": {"r²SCAN": {"valence_band_top_eV": 0.0, "conduction_band_bottom_eV": 4.67}, "HSE06": {"valence_band_top_eV": -0.74, "conduction_band_bottom_eV": 4.92}}, "host_static_permittivity_in_r²SCAN_principal_values": [12.8, 12.8, 12.8], "r²SCAN": {"moments_and_shares": "within VASP's atomic spheres", "by_charge": {"+2": {"is_settled": false, "no_atom_moved_in_this_functional": true, "nearest_atoms_Å": {"O": [1.91, 1.91, 2.03, 2.03]}, "largest_move_of_a_host_atom_Å": 0.29, "the_cell's_moment_μB": 0, "highest_filled_orbital": {"eV": -0.11, "percent_on_the_guest": 0}, "lowest_empty_orbital": {"eV": 4.81, "percent_on_the_guest": 1}}, "+1": {"is_settled": false, "nearest_atoms_Å": {"O": [1.9, 1.92, 2.01, 2.04]}, "largest_move_of_a_host_atom_Å": 0.37, "percent_of_the_trapped_carrier_on_the_guest": 0}, "0": {"is_settled": false, "nearest_atoms_Å": {"O": [1.88, 1.93, 1.99, 2.02]}, "largest_move_of_a_host_atom_Å": 0.42, "the_cell's_moment_μB": 2, "moment_on_the_guest_μB": 0.0, "highest_filled_orbital": {"eV": 3.5, "percent_on_the_guest": 0}, "lowest_empty_orbital": {"eV": 4.73, "percent_on_the_guest": 0}}}}, "HSE06": {"moments_and_shares": "Hirshfeld's and Voronoi's, in our DFT code", "by_charge": {"+2": {"nearest_atoms_Å": {"O": [1.91, 1.91, 2.02, 2.02]}, "largest_move_of_a_host_atom_Å": 0.29, "the_cell's_moment_μB": 0, "highest_filled_orbital": {"eV": -0.11, "percent_on_the_guest": 0}, "lowest_empty_orbital": {"eV": 5.85, "percent_on_the_guest": 1}}, "+1": {"nearest_atoms_Å": {"O": [1.89, 1.91, 1.97, 2.02]}, "largest_move_of_a_host_atom_Å": 0.4, "the_cell's_moment_μB": 1, "moment_on_the_guest_μB": 0.0, "highest_filled_orbital": {"eV": 4.09, "percent_on_the_guest": 0}, "lowest_empty_orbital": {"eV": 5.79, "percent_on_the_guest": 1}}, "0": {"nearest_atoms_Å": {"O": [1.88, 1.93, 1.99, 2.02]}, "largest_move_of_a_host_atom_Å": 0.42, "the_cell's_moment_μB": 2, "moment_on_the_guest_μB": 0.01, "highest_filled_orbital": {"eV": 4.09, "percent_on_the_guest": 0}, "lowest_empty_orbital": {"eV": 5.78, "percent_on_the_guest": 1}}}}, "DD-RSH-CAM": {"moments_and_shares": "Hirshfeld's and Voronoi's, in our DFT code", "by_charge": {"+2": {"nearest_atoms_Å": {"O": [1.89, 1.89, 2.0, 2.0]}, "largest_move_of_a_host_atom_Å": 0.32, "the_cell's_moment_μB": 0, "highest_filled_orbital": {"eV": -0.11, "percent_on_the_guest": 0}, "lowest_empty_orbital": {"eV": 7.29, "percent_on_the_guest": 1}}, "+1": {"nearest_atoms_Å": {"O": [1.87, 1.89, 1.95, 2.0]}, "largest_move_of_a_host_atom_Å": 0.42, "the_cell's_moment_μB": 1, "moment_on_the_guest_μB": 0.0, "highest_filled_orbital": {"eV": 4.72, "percent_on_the_guest": 0}, "lowest_empty_orbital": {"eV": 7.27, "percent_on_the_guest": 1}}, "0": {"nearest_atoms_Å": {"O": [1.86, 1.91, 1.96, 2.0]}, "largest_move_of_a_host_atom_Å": 0.45, "the_cell's_moment_μB": 2, "moment_on_the_guest_μB": 0.01, "highest_filled_orbital": {"eV": 4.76, "percent_on_the_guest": 0}, "lowest_empty_orbital": {"eV": 7.25, "percent_on_the_guest": 1}}}}}, "structure": {"host": {"relaxed_in": "r²SCAN", "relaxed_by": "our DFT code", "cell": {"a": 10.609}, "sites": [["Y", "8a", 0, 0, 0], ["Y", "24d", 0.2826, 0, 0.25], ["O", "48e", 0.0983, 0.1408, 0.6299]], "starting_structure": "a measured one from the Crystallography Open Database"}, "defect_in_r²SCAN": {"supercell_vectors_Å": [[0.0, 0.0, -10.609], [0.0, 10.609, 0.0], [10.609, 0.0, 0.0]], "the_16_nearest_atoms_from_the_guest_by_charge_Å": {"+2, not settled": [["O", 1.18, -1.01, -1.11], ["O", 1.18, 1.01, 1.11], ["O", -1.02, 1.3, -1.18], ["O", -1.03, -1.31, 1.17], ["O", -1.68, 1.39, 1.56], ["O", -1.68, -1.39, -1.56], ["Y", -2.69, 0.0, 0.0], ["Y", -0.2, 2.83, 0.37], ["Y", -0.2, -2.83, -0.37], ["Y", -0.23, 0.08, 2.85], ["Y", -0.23, -0.08, -2.85], ["Y", 2.97, 0.0, 0.0], ["O", 0.85, 3.84, -1.28], ["O", 0.85, -3.84, 1.28], ["O", 1.3, 1.34, -3.71], ["O", 1.3, -1.35, 3.71]], "+1, not settled": [["O", 1.2, -1.05, -1.03], ["O", 1.17, 1.01, 1.15], ["O", -1.05, 1.31, -1.11], ["O", -0.99, -1.29, 1.24], ["O", -1.66, -1.39, -1.39], ["Y", -2.68, 0.01, 0.1], ["O", -1.66, 1.41, 1.63], ["Y", -0.18, -2.83, -0.26], ["Y", -0.2, 2.82, 0.45], ["Y", -0.31, -0.18, -2.85], ["Y", -0.2, 0.09, 2.89], ["Y", 2.98, -0.02, 0.1], ["O", 1.31, 1.33, -3.64], ["O", 0.88, 3.82, -1.18], ["O", 0.87, -3.85, 1.38], ["O", 3.66, 1.38, -1.51]], "0, not settled": [["O", 1.05, -1.19, 1.01], ["O", -1.16, -1.15, -1.03], ["O", -1.25, 0.98, 1.2], ["O", 1.11, 1.08, -1.3], ["O", 1.38, 1.69, 1.4], ["Y", -0.12, 2.69, -0.01], ["O", -1.65, 1.71, -1.42], ["Y", -0.46, 0.23, -2.82], ["Y", 2.85, 0.35, 0.2], ["Y", -2.9, 0.24, -0.11], ["Y", 0.16, 0.35, 2.89], ["Y", -0.11, -2.95, 0.01], ["O", 3.63, -1.27, -1.32], ["O", 1.18, -0.85, -3.81], ["O", 1.5, -3.64, -1.39], ["O", -1.39, -0.9, 3.83]]}}}, "notes": {"on all the methods": ["Charges from +2 to 0 were calculated, in a supercell of 80 atoms whose images lie 10.6 Å apart. There, at one mean-value k-point, away from Γ, VASP relaxed 50 defect structures with PBEsol, and then, with r²SCAN, the best at each charge that the defect held. A relaxation stops, often at its first step in the second functional, once it is predicted to gain under 4 meV more in the first or 8 meV in the second (16 after its first step), and that gain is counted. One that runs out of steps may have up to 50 meV left. The size correction (after Kumagai and Oba) uses a static permittivity of 12.8. Of the structures in PBEsol, 36 began from random places, at charges of +2, +1 and 0. Where PBEsol left other forms near the best there, the lowest few were relaxed in r²SCAN too. That stage, with its finds carried to nearby charges, lowered the first supercell's own state by 0.18 eV at 0.", "No run was made at a negative charge, since the search stops where PBEsol shows no level of the defect's own for more electrons, so such a state isn't ruled out.", "Only its likeliest places and some random ones were calculated, so a lower one may have been missed.", "A guest that takes a host atom's site, and leaves that atom between the others, can count as this defect too, but the search often misses such forms. The values aren't compared with those of the two as separate defects, which may cost less.", "Only the nearest neighbours are listed, so longer bonds may be left out.", "Every value leaves out spin–orbit coupling, which in r²SCAN hardly changes the host's gap.", "The host was relaxed with its symmetry kept. On a coarser k-mesh that both codes took, VASP's gap with the supercell's PAW files differs from our DFT code's in HSE06 by −0.007 eV (−0.1%), and in DD-RSH-CAM by −0.018 eV (−0.3%).", "DD-RSH-CAM's share of exact exchange comes from the electronic permittivity in r²SCAN, and wasn't made self-consistent. Fitted to the screening in the random-phase approximation on r²SCAN's bands, its inverse range is 1.37 Å⁻¹.", "The search can still miss a lower structure. In 91 settled defects of a random sample, twelve further random starting structures at each charge that they held lowered the least energy at some Fermi level by over 0.1 eV in 11, in r²SCAN's first supercell. The median of those falls was 0.4 eV (17% of the gap), and the largest 1.9 eV. Counting unstable charges too, 27 of 424 states fell by over 0.1 eV. This record's values include no such further random structures.", "At a charge of 0, the stage with random starts replaced the search's earlier state, for a gain of under 0.5 eV. That earlier state didn't go on to any larger supercell or hybrid, where it could be the lower. ", "To scale any error here, 0.1 eV is 1.8% of this crystal's gap in HSE06. The tests and other runs of ours that the methods' notes cite mostly used earlier builds of the programs."], "on r²SCAN": ["Aligned by the mean electrostatic potential, HSE06's valence-band top lies 0.74 eV below r²SCAN's, and its conduction-band bottom 0.24 eV above r²SCAN's, whose gap is 4.67 eV with the supercell's settings. Unless it is said below, a deep level stays put while those edges move, so its depth changes by that edge's shift.", "With r²SCAN, VASP also relaxed the states that are stable or nearly so in a larger supercell, of 160 atoms whose images lie 15.0 Å apart, and corrected them likewise. That changed their energies by −0.01 eV at +2, −0.03 eV at +1, 0.00 eV at +1 with the electron trapped and 0.00 eV at 0. The results include those changes, while the structures and the relaxation that follows a capture are the first cell's. Any other charge takes the change of the nearest one that was repeated without a trapped carrier. Counting from the valence-band top, the first cell alone gave (+2/+1) at 4.54 eV; (+1/0) unsettled at 5.07 eV. Not all of that is settled.", "The charges' crossing (+2/0) lies 4.81 eV above the valence-band top.", "At a charge of +2, it has 4 O at 1.91 to 2.03 Å. At a charge of 0, with two unpaired electrons and 71% of the atoms' spin on seven Y, it has 4 O at 1.88 to 2.02 Å. At a charge of +1 the defect has the localised electron. It is shared by two Y, which close from 3.85 to 3.64 Å and hold 30% and 14% of its orbital.", "The following capture's numbers are only for information, and aren't settled, since the energy of one of its two charges isn't. At a charge of +1 the defect can capture a hole from the valence-band top, which frees 4.55 eV. The atoms then move, by 2.9 amu^½ Å in mass-weighted distance, and give 1.21 eV to phonons, so the emission peaks at 3.33 eV. Of that relaxation, 0.32 eV is the correction for the cell's size, mostly for the ions' polarisation beyond it. The motion and its forces are only those within the cell. By the forces that set off that motion, the phonons' mean energy is 51 meV, and so the Huang–Rhys factor is 24. That makes the band 0.58 eV wide at half its height in the cold, and 0.67 eV at 300 K. The two states' parabolas cross 2.3 eV up, which is the classical barrier to capture without light. Any error in HSE06's gap passes into these energies.", "At a charge of +1 the electron is loosely trapped. In our tests such ones came out up to 1.1 eV deeper than in HSE06, so that charge's energy and levels aren't settled.", "These numbers aren't settled, and are only for information. The charges that came out stable are +2, +1 and 0. With the Fermi level at the valence-band top, the formation energy came out at −1.22 eV at a charge of +1. A localised carrier's energy is from an orbital of the distorted cell without it, and moves with its band edge from r²SCAN to HSE06. Counted from the valence-band top, the runs put the level (+2/+1) at 4.55 eV and the level (+1/0) at 5.07 eV.", "With the Fermi level less than 2.88 eV above the valence-band top its energy is below zero, so it would form until it had pushed the Fermi level back.", "HSE06 often makes so wide a gap too narrow, by a few tenths of an eV or, in the widest, by over 2 eV, so levels may lie further from one edge or both than is given, and one just inside the true gap may be missed. The edges' error also passes into the formation energies of charged states, and of those with a shallow or localised carrier.", "The chemical potentials rest on energies at 0 K in r²SCAN, by our DFT code, of the elements, the host and any competing phases, each relaxed within its symmetry and searched for lower magnetic states in small cells. Those phases were picked from lists of known and predicted crystals by earlier calculations and learned potentials' estimates, so one may have been missed. Unmeasured cells that seem to be only the host with a little of the guest weren't counted.", "Between the charges +2 and 0 this Mg's Bader charge changes by only 0.01 e, so the carriers that make that difference probably lie mostly on the host's atoms."], "on HSE06": ["Our DFT code then relaxed the perfect cell and five of the defect's structures in HSE06, on the same lattice. The perfect cell's atoms hardly moved. The valence-band top and the gap of 5.65 eV are HSE06's by our DFT code for the crystal's own cell, whose atoms were relaxed likewise, but on a k-mesh and with its symmetry kept. That hardly changed the gap.", "At each structure's end our DFT code searched for a lower electronic state, with the net spin free. The atoms were held in that search, so it can miss a state that is lower only once they have moved. For the states that count it found none more than 0.03 eV lower.", "With r²SCAN, VASP also relaxed the states that are stable or nearly so in a larger supercell, of 160 atoms whose images lie 15.0 Å apart, and corrected them likewise. That changed their energies by −0.01 eV at +2, 0.00 eV at +1 and 0.00 eV at 0. HSE06 wasn't run in that cell, and its energies at those charges are given the same changes. Any other charge takes the change of the nearest one that was repeated without a trapped carrier. Where its own electron is spread and not trapped, that state takes the change of the one without it.", "As the Fermi level rises through the gap, the defect's charge goes from +2 to +1, then 0. (+2/+1) lies 4.75 eV above the valence-band top and 0.91 eV below the conduction-band bottom. (+1/0) lies 4.99 eV above the valence-band top and 0.67 eV below the conduction-band bottom. No negative state was found to be stable in the gap.", "Counting from the valence-band top, the study from r²SCAN's energies, in the same gap, has (+2/+1) at 4.55 eV; (+1/0) unsettled at 5.07 eV. That study's energy at a charge of +1 isn't plain r²SCAN's, whose self-interaction tends to spread a carrier. The trapped electron's energy is taken from its orbital, as calculated in the same structure without that carrier. Not all of that study's levels are settled.", "At a charge of +2, it has 4 O at 1.91 to 2.02 Å. At a charge of +1, with one unpaired electron and 71% of the atoms' spin on four Y, it has 4 O at 1.89 to 2.02 Å. At a charge of 0, with two unpaired electrons and 74% of the atoms' spin on eight Y, it has 4 O at 1.88 to 2.02 Å.", "The defect's own relaxation in HSE06 gained 0.01 eV at +2, 0.02 eV at +1 and 0.03 eV at 0. With self-interaction taken out, the study in r²SCAN traps an electron 1.11 eV from the conduction-band bottom, at a charge of +1. Methods can differ by half an eV or more on such a carrier, even on one structure.", "At a charge of +1 the defect can capture a hole from the valence-band top, which frees 4.75 eV. The atoms then move, by 2.9 amu^½ Å in mass-weighted distance, and give 1.25 eV to phonons, so the emission peaks at 3.50 eV. Of that relaxation, 0.29 eV is the correction for the cell's size, mostly for the ions' polarisation beyond it. The motion and its forces are only those within the cell. By the forces that set off that motion, the phonons' mean energy is 50 meV, and so the Huang–Rhys factor is 25. That makes the band 0.59 eV wide at half its height in the cold, and 0.68 eV at 300 K. The two states' parabolas cross 2.4 eV up, which is the classical barrier to capture without light. Any error in HSE06's gap passes into these energies. Stiff modes rule the phonons' mean energy, so the Huang–Rhys factor is a lower bound. This hybrid's light, as it's calculated here, wasn't checked against measurement.", "HSE06 often makes so wide a gap too narrow, by a few tenths of an eV or, in the widest, by over 2 eV, so levels may lie further from one edge or both than is given, and one just inside the true gap may be missed."], "on DD-RSH-CAM": ["Our DFT code then relaxed the perfect cell and five of the defect's structures in DD-RSH-CAM, on the same lattice. The perfect cell's atoms moved by up to 0.01 Å, which gained 0.03 eV, and the defect's structures were given the same moves beforehand. The valence-band top and the gap of 7.08 eV are DD-RSH-CAM's by our DFT code for the crystal's own cell, whose atoms were relaxed likewise, but on a k-mesh and with its symmetry kept. That hardly changed the gap. DD-RSH-CAM's share of exact exchange falls from 100% at short range to 27% at long range, which is the inverse of the crystal's electronic permittivity, and is half way between at 0.3 Å.", "At each structure's end our DFT code searched for a lower electronic state, with the net spin free. The atoms were held in that search, so it can miss a state that is lower only once they have moved. For the states that count it found none more than 0.03 eV lower.", "With r²SCAN, VASP also relaxed the states that are stable or nearly so in a larger supercell, of 160 atoms whose images lie 15.0 Å apart, and corrected them likewise. That changed their energies by −0.01 eV at +2, 0.00 eV at +1 and 0.00 eV at 0. DD-RSH-CAM wasn't run in that cell, and its energies at those charges are given the same changes. Any other charge takes the change of the nearest one that was repeated without a trapped carrier. Where its own electron is spread and not trapped, that state takes the change of the one without it.", "As the Fermi level rises through the gap, the defect's charge goes from +2 to +1, then 0. (+2/+1) lies 5.77 eV above the valence-band top and 1.31 eV below the conduction-band bottom. (+1/0) lies 6.05 eV above the valence-band top and 1.03 eV below the conduction-band bottom. No negative state was found to be stable in the gap.", "Counting from the valence-band top, the study from r²SCAN's energies, in HSE06's gap of 5.7 eV, has (+2/+1) at 4.55 eV; (+1/0) unsettled at 5.07 eV. That puts (+2/+1) 1.11 eV below HSE06's conduction-band bottom. That study's energy at a charge of +1 isn't plain r²SCAN's, whose self-interaction tends to spread a carrier. The trapped electron's energy is taken from its orbital, as calculated in the same structure without that carrier. Not all of that study's levels are settled.", "At a charge of +2, it has 4 O at 1.89 to 2.00 Å. At a charge of +1, with one unpaired electron and 71% of the atoms' spin on four Y, it has 4 O at 1.87 to 2.00 Å. At a charge of 0, with two unpaired electrons and 73% of the atoms' spin on eight Y, it has 4 O at 1.86 to 2.00 Å.", "The defect's own relaxation in DD-RSH-CAM gained 0.04 eV at +2, 0.06 eV at +1 and 0.07 eV at 0. With self-interaction taken out, the study in r²SCAN traps an electron 1.11 eV from the conduction-band bottom, at a charge of +1. Methods can differ by half an eV or more on such a carrier, even on one structure.", "At a charge of +1 the defect can capture a hole from the valence-band top, which frees 5.77 eV. The atoms then move, by 2.8 amu^½ Å in mass-weighted distance, and give 1.22 eV to phonons, so the emission peaks at 4.55 eV. Of that relaxation, 0.28 eV is the correction for the cell's size, mostly for the ions' polarisation beyond it. The motion and its forces are only those within the cell. By the forces that set off that motion, the phonons' mean energy is 53 meV, and so the Huang–Rhys factor is 23. That makes the band 0.60 eV wide at half its height in the cold, and 0.68 eV at 300 K. The two states' parabolas cross 4.3 eV up, which is the classical barrier to capture without light. Any error in DD-RSH-CAM's gap passes into these energies. Stiff modes rule the phonons' mean energy, so the Huang–Rhys factor is a lower bound. This hybrid's light, as it's calculated here, wasn't checked against measurement.", "In our tests on oxides of Zn, Cd or main-group metals, DD-RSH-CAM's gap was usually wider than the measured one, in nine of them by 0.7 eV on average. So this gap may be too wide, and levels may lie nearer one edge or both than is given."]}, "run_times": ["HSE06 single point, with a search for lower states, in our DFT code, 2 runs (80 to 81 atoms): 264 to 388 s each on 8 vCPUs (AMD EPYC, Intel Xeon).", "HSE06 relaxation, with a search for lower states, in our DFT code, 6 runs (80 to 81 atoms): 232 to 9,006 s each on 8 vCPUs (AMD EPYC, Intel Xeon).", "HSE06 band edges of the host in our DFT code (40 atoms): 54 s on 16 vCPUs (AMD EPYC).", "HSE06 relaxation of the host's own cell in our DFT code (40 atoms): 318 s on 8 vCPUs (Intel Xeon).", "HSE06 band edges of the host in our DFT code (40 atoms): 151 s on 8 vCPUs (Intel Xeon).", "DD-RSH-CAM single point, with a search for lower states, in our DFT code, 2 runs (80 to 81 atoms): 464 to 528 s each on 8 vCPUs (AMD EPYC, Intel Xeon).", "DD-RSH-CAM relaxation, with a search for lower states, in our DFT code, 6 runs (80 to 81 atoms): 414 to 8,101 s each on 8 vCPUs (AMD EPYC, Intel Xeon).", "DD-RSH-CAM band edges of the host in our DFT code (40 atoms): 93 s on 16 vCPUs (AMD EPYC).", "DD-RSH-CAM relaxation of the host's own cell in our DFT code (40 atoms): 278 s on 8 vCPUs (AMD EPYC).", "DD-RSH-CAM band edges of the host in our DFT code (40 atoms): 675 s on 8 vCPUs (Intel Xeon).", "HSE06 single point of a reference in our DFT code (2 atoms): 24 s on 8 vCPUs (AMD EPYC).", "r²SCAN single point, with a search for lower states, in our DFT code, 4 runs (80 to 81 atoms): 51 to 319 s each on 8 vCPUs (AMD EPYC, Intel Xeon).", "r²SCAN single point of a reference in our DFT code (2 atoms): 4 s on 8 vCPUs (AMD EPYC)."]}